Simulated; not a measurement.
{"formula": "In4AsP3", "space_group": "P-43m", "property": "a dopant's or impurity's charge states, levels and formation energy", "of": {"defect": "C on P's site"}, "series": ["Guests on P's site in In4AsP3 (P-43m)", "C on P's site in different crystals"], "results": {"r²SCAN+rVV10": {"method": {"name": "r²SCAN+rVV10 supercell at one k-point, searched from several starting structures in PBEsol, corrected for its size, and set against HSE06's band edges, with the energies of the states that are stable or nearly so from a larger supercell of 96 atoms at four k-points", "program": "VASP 6.6.1 for the supercells and the alignment of the band edges, and our DFT code for the host's permittivities, gap in HSE06 and competing phases, with our own scripts for the search, the relaxations and the size correction", "known_error": "As it's run here, 23 levels of single acceptors were 0.20 eV from measured ones on average, or 48% of their mean depth, and mostly too deep. It gave no value for 1 more, which may be the harder ones. The tests of the method as it's run here weren't blind: the calculation, and our rules for which values count, were refined after results on those cases had been seen, though nothing was fitted to them. With earlier builds and no larger supercell, a blind test missed our pass mark on 15 acceptors, whose depths were 0.20 eV from measured ones on average (75% of the mean depth), and mostly too large. Formation energies were checked only for 8 interstitial 3d metals in Si, and were 0.43 eV (16%) from measured ones on average, and mostly too low.", "formation_energies": "They are VASP's, all shifted by under 0.01 eV, which is our DFT code's difference from it on single points at a charge of −1, each with its own elements. That is because VASP's PAW files here are lighter."}, "values": {"host_band_gap_in_HSE06_eV": 1.15, "stable_charges": [0, -1], "transition_levels": [{"charges": "0/-1", "rests_on": "a hydrogen-like model with r²SCAN's band mass", "above_valence_band_eV": 0.04, "below_conduction_band_eV": 1.11, "kind": "shallow acceptor"}], "formation_energy_with_fermi_level_at_valence_band_top_eV": {"0": 3.01, "-1": 3.05}, "formation_energy_with_fermi_level_in_mid_gap_eV": 2.48, "growth_for_these_energies": {"favours_the_defect": "most", "chemical_potentials_from_elements_at_0_K_eV": {"C": 0.0, "P": -0.7}, "in_equilibrium_with": ["elemental C", "elemental In", "solid InP from the Materials Project"]}}, "bader_charges": {"method": "Bader's partition of r²SCAN+rVV10's density in our DFT code, on VASP's structures and spins, in units of e. They are usually much smaller than formal charges.", "by_the_cell's_charge": {"−1": {"guest": -1.37, "atom_that_it_replaces": -0.96, "nearest_neighbours": [{"element": "In", "count": 4, "mean_charge": 1.0, "in_the_perfect_crystal": 0.93}]}}}, "second_code": {"method": "Our DFT code repeated the stable states in r²SCAN+rVV10 as single points on VASP's structures and spins, with its own PAW files and its own energies of the elements. It then searched each for a lower electronic state, with the spin free and the atoms held. The structures, the band edges, any change in a larger supercell and any hydrogen-like estimate are taken from the first calculation, so those aren't checked.", "formation_energy_from_the_elements_in_mid_gap": {"VASP_eV": 3.18, "dft_eV": 3.18, "difference_as_percent": 0.1}, "search_by_charge": {"−1": "It found no state more than 0.05 eV lower."}}}, "HSE06": {"method": {"name": "HSE06 supercell at one k-point, with the atoms relaxed from where r²SCAN+rVV10 left them after a search in PBEsol, and corrected for its size, with r²SCAN+rVV10's changes of energy in a larger supercell of 96 atoms at four k-points", "program": "Our DFT code, after the semilocal runs in VASP 6.6.1, with our own scripts for the search, the relaxations and the size correction", "known_error": "As it's run here, 22 levels of single acceptors were 0.12 eV from measured ones on average, or 29% of their mean depth. It gave no value for 2 more, which may be the harder ones. The tests of the method as it's run here weren't blind: the calculation, and our rules for which values count, were refined after results on those cases had been seen, though nothing was fitted to them."}, "values": {"host_band_gap_eV": 1.15, "stable_charges": [0, -1], "transition_levels": [{"charges": "0/-1", "rests_on": "a hydrogen-like model with r²SCAN's band mass", "above_valence_band_eV": 0.04, "below_conduction_band_eV": 1.11, "kind": "shallow acceptor"}]}}, "DD-RSH-CAM": {"method": {"name": "DD-RSH-CAM supercell at one k-point, with the atoms relaxed from where r²SCAN+rVV10 left them after a search in PBEsol, and corrected for its size, with r²SCAN+rVV10's changes of energy in a larger supercell of 96 atoms at four k-points", "program": "Our DFT code, after the semilocal runs in VASP 6.6.1, with our own scripts for the search, the relaxations and the size correction", "known_error": "As it's run here, 20 levels of single acceptors were 0.53 eV from measured ones on average, or 122% of their mean depth, and mostly too deep. We count that as a miss. It gave no value for 4 more, which may be the harder ones. The tests of the method as it's run here weren't blind: the calculation, and our rules for which values count, were refined after results on those cases had been seen, though nothing was fitted to them."}, "values": {"host_band_gap_eV": 1.18, "stable_charges": [0, -1], "transition_levels": [{"charges": "0/-1", "rests_on": "a hydrogen-like model with r²SCAN's band mass", "above_valence_band_eV": 0.04, "below_conduction_band_eV": 1.14, "kind": "shallow acceptor"}]}}}, "agreement": "The functionals r²SCAN+rVV10, HSE06 and DD-RSH-CAM agree that this defect can turn negative (an acceptor level), and that it is stable at a charge of 0 and −1. A level counts here however deep it is, and needn't dope the crystal. The one level that can be compared is (0/−1): r²SCAN+rVV10, HSE06 and DD-RSH-CAM make it shallow by the same hydrogen-like model, and differ by under 1% of the gap. These results aren't independent: the hybrids start from r²SCAN+rVV10's structures and spins, or from each other's, and try no other charge, and r²SCAN+rVV10 takes HSE06's band edges.", "formation_energy_from_the_elements_in_mid_gap": {"about": "The guest comes from its element at 0 K, and any atom that it replaces returns to its own, so no compound limits their chemical potentials. The Fermi level is in the middle of HSE06's gap, and each method has its own lowest charge there. The elements have r²SCAN's structures and magnetic orders in each method, but for weak moments and moves worth under 0.05 eV, and any change that r²SCAN found in a larger supercell is added in each. Unless it's noted otherwise, the r²SCAN and rev-vdW-DF2 values are VASP's, shifted by our DFT code's difference from it on single points in r²SCAN. The HSE06 value comes from the same code and supercells as its levels, with no dispersion forces. The rev-vdW-DF2 value comes from single points in VASP on r²SCAN's structures and spins, at each charge within 0.5 eV of the lowest in r²SCAN. HSE06's and rev-vdW-DF2's formation energies haven't been checked against measurements.", "r²SCAN+rVV10": {"program": "VASP, shifted towards our DFT code", "charge": -1, "energy_eV": 3.18}, "HSE06": {"program": "our DFT code", "charge": -1, "energy_eV": 3.38, "by_charge_with_fermi_level_at_valence_band_top_eV": {"−1": 3.96}}, "rev-vdW-DF2": {"program": "VASP, shifted towards our DFT code", "charge": -1, "energy_eV": 2.81}, "agreement": {"on_the_sign": "they agree", "spread_eV": 0.57, "spread_as_percent_of_the_mean_size": 18}}, "explaining_quantities": {"about": "These are for the first supercell, and the charges that came out stable, except those whose energy is only an estimate. Each functional relaxes from the last one's structure, and stops once it's predicted to gain under 8 meV more (16 in r²SCAN, after its first step), so distances may be a few hundredths of an Å off its own minimum, or still the last one's. One k-point can split bonds that should be equal, by as much as 6% for a soft centre in a narrow gap, and so a splitting of that size doesn't show a real distortion. A guest's move off its site may be false too. Orbitals are Kohn–Sham ones at the supercell's one k-point, which misses the band edges, and count from that functional's own valence-band top with no correction for the cell's charge, so they aren't transition levels. The nearest atoms needn't all be bonded.", "host_band_edges_on_r²SCAN+rVV10's_structure_with_the_mean_potentials_aligned": {"r²SCAN+rVV10": {"valence_band_top_eV": 0.0, "conduction_band_bottom_eV": 0.81}, "HSE06": {"valence_band_top_eV": -0.21, "conduction_band_bottom_eV": 0.93}}, "host_static_permittivity_in_r²SCAN_principal_values": [13.2, 13.2, 13.2], "r²SCAN+rVV10": {"moments_and_shares": "within VASP's atomic spheres", "nearest_atoms_of_the_replaced_atom_Å": {"In": [2.56, 2.56, 2.56, 2.56]}, "by_charge": {"-1": {"no_atom_moved_in_this_functional": true, "nearest_atoms_Å": {"In": [2.23, 2.23, 2.23, 2.23]}, "guest_off_its_site_Å": 0.01, "largest_move_of_a_host_atom_Å": 0.34, "the_cell's_moment_μB": 0, "highest_filled_orbital": {"eV": -0.47, "percent_on_the_guest": 3}, "lowest_empty_orbital": {"eV": 2.17, "percent_on_the_guest": 5}}}}, "HSE06": {"moments_and_shares": "Hirshfeld's and Voronoi's, in our DFT code", "nearest_atoms_of_the_replaced_atom_Å": {"In": [2.56, 2.56, 2.56, 2.56]}, "by_charge": {"-1": {"nearest_atoms_Å": {"In": [2.22, 2.22, 2.22, 2.23]}, "guest_off_its_site_Å": 0.01, "largest_move_of_a_host_atom_Å": 0.34, "the_cell's_moment_μB": 0, "highest_filled_orbital": {"eV": -0.51, "percent_on_the_guest": 3}, "lowest_empty_orbital": {"eV": 2.58, "percent_on_the_guest": 1}}}}, "DD-RSH-CAM": {"moments_and_shares": "Hirshfeld's and Voronoi's, in our DFT code", "nearest_atoms_of_the_replaced_atom_Å": {"In": [2.56, 2.56, 2.56, 2.56]}, "by_charge": {"-1": {"nearest_atoms_Å": {"In": [2.22, 2.22, 2.22, 2.22]}, "guest_off_its_site_Å": 0.01, "largest_move_of_a_host_atom_Å": 0.34, "the_cell's_moment_μB": 0, "highest_filled_orbital": {"eV": -0.49, "percent_on_the_guest": 3}, "lowest_empty_orbital": {"eV": 2.61, "percent_on_the_guest": 2}}}}}, "structure": {"host": {"relaxed_in": "r²SCAN+rVV10", "relaxed_by": "our DFT code", "cell": {"a": 5.934}, "sites": [["In", "4e", 0.2539, 0.2539, 0.2539], ["As", "1a", 0, 0, 0], ["P", "3c", 0, 0.5, 0.5]], "starting_structure": "an ordered model of a disordered alloy, made by putting other elements into a structure from the Materials Project or the Crystallography Open Database and relaxing it with the learned potential PET-OMat"}, "defect_in_r²SCAN+rVV10": {"supercell_vectors_Å": [[-5.934, -5.934, 5.934], [-5.934, 5.934, 5.934], [-5.934, 0.0, -11.868]], "the_16_nearest_atoms_from_the_guest_by_charge_Å": {"-1": [["In", -1.3, -1.28, 1.28], ["In", 1.3, 1.28, 1.27], ["In", -1.31, 1.27, -1.27], ["In", 1.31, -1.28, -1.27], ["P", 2.91, 2.91, 0.02], ["P", 2.9, 0.02, 2.91], ["P", -2.91, 2.91, -0.02], ["As", -0.02, 2.91, -2.91], ["P", -2.91, 0.02, -2.91], ["P", -2.91, -2.92, 0.03], ["P", 2.9, -2.93, -0.02], ["P", 2.9, -0.04, -2.93], ["As", 0.02, 2.91, 2.92], ["P", -2.9, -0.03, 2.93], ["As", 0.03, -2.93, -2.92], ["As", -0.03, -2.93, 2.92]]}}}, "notes": {"on all the methods": ["Charges from +3 to −3 were calculated, in a supercell of 48 atoms whose images lie 10.3 Å apart. There, at one mean-value k-point, away from Γ, VASP relaxed 26 defect structures with PBEsol, and then, with r²SCAN+rVV10, the best at each charge that the defect held. A relaxation stops, often at its first step in the second functional, once it is predicted to gain under 4 meV more in the first or 8 meV in the second (16 after its first step), and that gain is counted. One that runs out of steps may have up to 50 meV left. The size correction (after Kumagai and Oba) uses a static permittivity of 13.2. Of the structures in PBEsol, 4 began from random distortions, at a charge of −1. Where PBEsol left other forms near the best there, the lowest few were relaxed in r²SCAN+rVV10 too. Last, one in PBEsol began from the best structure of a nearby charge. That stage found no clearly lower state that is counted.", "Only the nearest neighbours are listed, so longer bonds may be left out.", "Every value leaves out spin–orbit coupling, which in r²SCAN+rVV10 narrows the host's gap by 0.05 eV (6%).", "The host was relaxed with its symmetry kept. On a coarser k-mesh that both codes took, VASP's gap with the supercell's PAW files differs from our DFT code's in HSE06 by −0.004 eV (−0.3%), and in DD-RSH-CAM by −0.033 eV (−2.8%).", "DD-RSH-CAM's share of exact exchange comes from the electronic permittivity in r²SCAN, and wasn't made self-consistent. Fitted to the screening in the random-phase approximation on r²SCAN's bands, its inverse range is 1.20 Å⁻¹.", "The search can still miss a lower structure. In 91 settled defects of a random sample, twelve further random starting structures at each charge that they held lowered the least energy at some Fermi level by over 0.1 eV in 11, in r²SCAN's first supercell. The median of those falls was 0.4 eV (17% of the gap), and the largest 1.9 eV. Counting unstable charges too, 27 of 424 states fell by over 0.1 eV. This record's values include no such further random structures.", "To scale any error here, 0.1 eV is 8.7% of this crystal's gap in HSE06. The tests and other runs of ours that the methods' notes cite mostly used earlier builds of the programs."], "on r²SCAN+rVV10": ["Aligned by the mean electrostatic potential, HSE06's valence-band top lies 0.21 eV below r²SCAN+rVV10's, and its conduction-band bottom 0.12 eV above r²SCAN+rVV10's, whose gap is 0.81 eV with the supercell's settings. Unless it is said below, a deep level stays put while those edges move, so its depth changes by that edge's shift.", "With r²SCAN+rVV10, VASP also relaxed the states that are stable or nearly so in a larger supercell, of 96 atoms whose images lie 14.5 Å apart, and corrected them likewise. That changed their energies by −0.01 eV at −1. In that cell they and the perfect crystal were last relaxed with four k-points in place of one, which by itself changed their energies by up to 0.01 eV. The results include those changes, while the structures are the first cell's. Any other charge takes the change of the nearest one that was repeated. Counting from the valence-band top, the first cell alone gave (0/−1) shallow, about 0.038 eV from the valence-band top by a hydrogen-like model.", "The level (0/−1) is shallow: no deeper state of its hole was found by a search that began in PBEsol, and a hydrogen-like model with a calculated band mass of 0.48 free-electron masses binds it by roughly 0.038 eV.", "At a charge of −1, it has 4 In at 2.23 Å, where P had 4 In at 2.56 Å.", "These energies put the crystal 4 meV per atom above its competing phases of other formulas, which is within the functional's error, so it is taken as level with them, which narrows the chemical potentials' range or fixes them.", "With the Fermi level at the valence-band top, the formation energy is 4.95 eV at a charge of +3, 4.50 eV at +2 and 4.53 eV at +1. By these runs those charges are never stable, and in a larger cell the defect may not keep them.", "The chemical potentials rest on energies at 0 K in r²SCAN+rVV10, by our DFT code, of the elements, the host and any competing phases, each relaxed within its symmetry and searched for lower magnetic states in small cells. Those phases were picked from lists of known and predicted crystals by earlier calculations and learned potentials' estimates, so one may have been missed. Unmeasured cells that seem to be only the host with a little of the guest weren't counted."], "on HSE06": ["Our DFT code then relaxed the perfect cell and six of the defect's structures in HSE06, on the same lattice but without dispersion forces. The perfect cell's atoms hardly moved. The valence-band top and the gap of 1.15 eV are HSE06's by our DFT code for the crystal's own cell, whose atoms were relaxed likewise, but on a k-mesh and with its symmetry kept. That hardly changed the gap.", "At each structure's end our DFT code searched for a lower electronic state, with the net spin free. The atoms were held in that search, so it can miss a state that is lower only once they have moved. For the states that count it found none more than 0.03 eV lower.", "With r²SCAN+rVV10, VASP also relaxed the states that are stable or nearly so in a larger supercell, of 96 atoms whose images lie 14.5 Å apart, and corrected them likewise. That changed their energies by −0.01 eV at −1. In that cell they and the perfect crystal were last relaxed with four k-points in place of one, which by itself changed their energies by up to 0.01 eV. HSE06 wasn't run in that cell, and its energies at those charges are given the same changes. Any other charge takes the change of the nearest one that was repeated.", "As the Fermi level rises through the gap, the defect's charge goes from 0 to −1. (0/−1) is shallow: no deeper state of its hole was found, and a hydrogen-like model with a calculated band mass of 0.48 free-electron masses binds it by roughly 0.038 eV. No positive state was found to be stable in the gap (though the crossing (+2/−1) lies only 0.42 eV inside the valence band).", "Counting from the valence-band top, the study from r²SCAN+rVV10's energies, in the same gap, has (0/−1) shallow, about 0.038 eV from the valence-band top by a hydrogen-like model.", "At a charge of −1, it has 4 In at 2.22 Å, where P had 4 In at 2.56 Å.", "The defect's own relaxation in HSE06 gained 0.02 eV at +3, 0.01 eV at +2, 0.02 eV at +1, 0.14 eV at 0 and 0.00 eV at −1.", "These further numbers aren't settled. Another state at a charge of 0 isn't counted, since some of the charge is in a band. If it is counted, then by HSE06's own states, at +3, +2, +1, 0 and −1, (0/−1) lies 0.31 eV inside the valence band. The energy of so spread a hole depends on the cell. At its one k-point, the perfect crystal's highest filled level lies 0.62 eV below the valence-band top, and the hole gains up to 0.10 eV by exchange with itself.", "A shallow level's depth isn't the hybrid's own, since the model takes the mass and permittivity that the study in r²SCAN used."], "on DD-RSH-CAM": ["Our DFT code then relaxed the perfect cell and six of the defect's structures in DD-RSH-CAM, on the same lattice but without dispersion forces. The perfect cell's atoms hardly moved. The valence-band top and the gap of 1.18 eV are DD-RSH-CAM's by our DFT code for the crystal's own cell, whose atoms were relaxed likewise, but on a k-mesh and with its symmetry kept. That hardly changed the gap. DD-RSH-CAM's share of exact exchange falls from 100% at short range to 10% at long range, which is the inverse of the crystal's electronic permittivity, and is half way between at 0.4 Å.", "At each structure's end our DFT code searched for a lower electronic state, with the net spin free. The atoms were held in that search, so it can miss a state that is lower only once they have moved. For the states that count it found none more than 0.03 eV lower.", "With r²SCAN+rVV10, VASP also relaxed the states that are stable or nearly so in a larger supercell, of 96 atoms whose images lie 14.5 Å apart, and corrected them likewise. That changed their energies by −0.01 eV at −1. In that cell they and the perfect crystal were last relaxed with four k-points in place of one, which by itself changed their energies by up to 0.01 eV. DD-RSH-CAM wasn't run in that cell, and its energies at those charges are given the same changes. Any other charge takes the change of the nearest one that was repeated.", "As the Fermi level rises through the gap, the defect's charge goes from 0 to −1. (0/−1) is shallow: no deeper state of its hole was found, and a hydrogen-like model with a calculated band mass of 0.48 free-electron masses binds it by roughly 0.038 eV. No positive state was found to be stable in the gap (though the crossing (+2/−1) lies only 0.40 eV inside the valence band).", "Counting from the valence-band top, the study from r²SCAN+rVV10's energies, in HSE06's gap of 1.1 eV, has (0/−1) shallow, about 0.038 eV from the valence-band top by a hydrogen-like model.", "At a charge of −1, it has 4 In at 2.22 Å, where P had 4 In at 2.56 Å.", "The defect's own relaxation in DD-RSH-CAM gained 0.01 eV at +3, 0.01 eV at +2, 0.01 eV at +1, 0.09 eV at 0 and 0.00 eV at −1.", "These further numbers aren't settled. Another state at a charge of 0 isn't counted, since some of the charge is in a band. If it is counted, then by DD-RSH-CAM's own states, at +3, +2, +1, 0 and −1, (0/−1) lies 0.23 eV inside the valence band. The energy of so spread a hole depends on the cell. At its one k-point, the perfect crystal's highest filled level lies 0.61 eV below the valence-band top, and the hole gains up to 0.17 eV by exchange with itself.", "A shallow level's depth isn't the hybrid's own, since the model takes the mass and permittivity that the study in r²SCAN used."]}, "run_times": ["HSE06 single point, with a search for lower states, in our DFT code (48 atoms): 453 s on 8 vCPUs (Intel Xeon).", "HSE06 relaxation, with a search for lower states, in our DFT code, 7 runs (48 atoms): 292 to 1,428 s each on 8 vCPUs (Intel Xeon).", "HSE06 band edges of the host in our DFT code, 2 runs (8 atoms): 13 to 15 s each on 16 vCPUs (Intel Xeon).", "HSE06 relaxation of the host's own cell in our DFT code (8 atoms): 31 s on 8 vCPUs (Intel Xeon).", "DD-RSH-CAM single point, with a search for lower states, in our DFT code (48 atoms): 607 s on 8 vCPUs (Intel Xeon).", "DD-RSH-CAM relaxation, with a search for lower states, in our DFT code, 7 runs (48 atoms): 231 to 1,453 s each on 8 vCPUs (AMD EPYC, Intel Xeon).", "DD-RSH-CAM band edges of the host in our DFT code, 2 runs (8 atoms): 23 to 30 s each on 16 vCPUs (Intel Xeon).", "DD-RSH-CAM relaxation of the host's own cell in our DFT code (8 atoms): 18 s on 8 vCPUs (AMD EPYC).", "HSE06 single point of a reference in our DFT code, 2 runs (4 atoms): 16 s each on 8 vCPUs (AMD EPYC).", "r²SCAN+rVV10 single point, with a search for lower states, in our DFT code, 2 runs (48 atoms): 34 to 99 s each on 8 vCPUs (AMD EPYC, Intel Xeon).", "r²SCAN+rVV10 single point of a reference in our DFT code, 2 runs (4 atoms): 4 to 6 s each on 8 vCPUs (AMD EPYC, Intel Xeon)."]}